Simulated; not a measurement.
{"material": "amorphous Ge₂₁Ga₇S₄₂.₅Te₂₉.₅", "family": "chalcogenide glasses", "design": {"Ge": 21, "As": 0, "Sb": 0, "Si": 0, "Ga": 7, "chalcogens": {"S": 59, "Te": 41}}, "nominal_atomic_percent": {"Ge": 21, "Ga": 7, "S": 42.48, "Te": 29.52}, "method": "A learned potential (a NEP fitted to r²SCAN-D3) cooled 16 melts of about 400 atoms from 1400 K at 0.5 K/ps in LAMMPS. The melts were cooled under 0.1 GPa, which was then released. The densities and neighbours are the potential's, at 300 K, over the 16 that stayed amorphous. The mean coordination counts an atom's neighbours, which lie within 1.18 times the sum of the covalent radii. The neighbours are counted in the same way. The rest are means over small cells, which the potential quenched faster. r²SCAN-D3 in the DFT code relaxed the atoms without spin, in a cell whose volume the potential had set, and HSE06 was run on the result. A gap lies between a cell's highest filled and lowest empty levels at Γ. The gap without tail states leaves about four orbitals per hundred atoms out of each band. The formation energy is from the elements' crystals, with no correction. The quench is many orders of magnitude faster than any real melt's, and the glass has no hydrogen or pores, so a deposited film may be denser or lighter. This composition may crystallise or unmix when it is really melted. In tests r²SCAN-D3 lowered the potential's resting cells by 20 to 75 meV/atom, so the potential's structures are approximate.", "check_against_measurements": {"summary": "This method's density was compared with 44 bulk chalcogenide glasses. It was 5% low on average and 12% low at worst, and a change between any two was off by 4.4% (root mean square). Between like glasses of one series it did no better than keeping the volume of an atom constant. The error follows the composition, for a reason that is unchecked. Ge–As–Se glasses with at most 25% Ge and at least 60% Se were 6 to 10% too light and GeS₂ 12%, while selenides with 33 to 40% Ge were within 2%, glasses with Ga within about 3%, and tellurides 0 to 5% too light. The number density is the same quantity over the known mean mass, so it has the same errors. No deposited film was compared, and nor was any gap, formation energy or coordination number.", "properties": {"density": {"bar": "met", "least_change_taken_as_resolved": "13%"}, "number density": {"bar": "met", "least_change_taken_as_resolved": "13%"}}}, "density_g_per_cm3": {"mean": 3.938, "standard_error": 0.008}, "atoms_per_nm3": {"mean": 33.206, "standard_error": 0.066}, "mean_coordination": {"mean": 2.639, "standard_error": 0.006}, "formation_energy_ev_per_atom": {"mean": -0.22, "standard_error": 0.008}, "r2scan_gap_ev": {"mean": 0.446, "standard_error": 0.088}, "r2scan_gap_without_tail_states_ev": {"mean": 1.447, "standard_error": 0.041}, "hse06_gap_ev": {"mean": 0.7, "standard_error": 0.12}, "hse06_gap_without_tail_states_ev": {"mean": 1.885, "standard_error": 0.051}, "each_glass_density_g_per_cm3": [3.94, 3.945, 3.94, 3.923, 3.935, 3.942, 3.96, 3.947, 3.916, 4.01, 3.896, 3.936, 3.901, 3.878, 3.969, 3.967], "neighbours": {"Ga": {"Ge": {"number": 0.007, "distance_angstrom": 2.819}, "S": {"number": 3.46, "distance_angstrom": 2.299}, "Te": {"number": 0.533, "distance_angstrom": 2.649}}, "Ge": {"Ga": {"number": 0.002, "distance_angstrom": 2.819}, "Ge": {"number": 0.064, "distance_angstrom": 2.585}, "S": {"number": 2.983, "distance_angstrom": 2.25}, "Te": {"number": 0.892, "distance_angstrom": 2.651}}, "S": {"Ga": {"number": 0.57, "distance_angstrom": 2.299}, "Ge": {"number": 1.474, "distance_angstrom": 2.25}, "Te": {"number": 0.032, "distance_angstrom": 2.457}}, "Te": {"Ga": {"number": 0.127, "distance_angstrom": 2.649}, "Ge": {"number": 0.635, "distance_angstrom": 2.651}, "S": {"number": 0.046, "distance_angstrom": 2.457}, "Te": {"number": 1.391, "distance_angstrom": 2.839}}}, "small_cells": {"asked": 6, "relaxed": 6, "with_hse06": 6, "whose_relaxation_ended_early": 0, "with_crystalline_order": 0}, "run_times": ["a learned potential's quench at 0.5 K/ps in LAMMPS, 4 melts to a run, 4 runs (400 atoms): 6,420 to 6,956 s each on 4 vCPUs (AMD EPYC).", "a learned potential's quench of 6 small cells in LAMMPS (81 atoms): 417 s on 4 vCPUs (AMD EPYC).", "r²SCAN-D3 relaxation, 6 runs (79 to 82 atoms): 131 to 433 s each on 16 vCPUs (AMD EPYC, Intel Xeon).", "r²SCAN-D3 single point, 6 runs (79 to 82 atoms): 12 to 23 s each on 16 vCPUs (AMD EPYC, Intel Xeon).", "HSE06 single point, 6 runs (79 to 82 atoms): 20 to 49 s each on 16 vCPUs (AMD EPYC, Intel Xeon)."]}